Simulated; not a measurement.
{"formula": "Nb6C5", "space_group": "C2/m", "property": "Bader charges", "method": {"name": "r²SCAN, with Bader's analysis of the density", "program": "our DFT code", "known_error": "In our tests on over 100 crystals, our DFT code's and VASP's mean charges of an element differed by 0.01 e in the median, and by about 0.3 e at most, in perchlorates, where our DFT code's match a calculation with all the electrons."}, "notes": ["Sites are numbered by element in the order of the structure's list, and are given only where an element's atoms differ by 0.05 e or more.", "A Bader charge is not an oxidation state: in a salt it's usually smaller, and in an alloy it also counts how the atoms share the space.", "Our own script averages the atoms' charges, and gives any maximum of the density on a bond between two like atoms of a non-metal or metalloid to those atoms.", "Electrons between the atoms, as in an electride, count as an atom's unless the density has a maximum there."], "caution": "The crystal's structure or ground state is in some doubt; see the notes after the results.", "structure": {"cell": {"a": 5.489, "b": 9.495, "c": 5.479, "beta": 109.68}, "sites": [["Nb", "4i", 0.2358, 0, 0.7644], ["Nb", "8j", 0.2404, 0.1765, 0.2466], ["C", "2a", 0, 0, 0], ["C", "4g", 0, 0.3332, 0], ["C", "4h", 0, 0.1647, 0.5]], "relaxed_in": "r²SCAN", "starting_structure": "a measured one from the Crystallography Open Database"}, "values": {"mean_charges_e": {"Nb": 1.56, "C": -1.87}, "charges_of_unlike_sites_e": {"Nb1": 1.61, "Nb2": 1.54, "C1": -1.84, "C2": -1.85, "C3": -1.91}, "mean_basin_volumes_Å3": {"Nb": 12.7, "C": 11.7}}, "ground_state": {"method": "r²SCAN", "program": "our DFT code", "energy_above_hull_meV_per_atom": 0, "magnetic_order": "none"}, "notes_on_the_results": {"notes": ["The remaining notes are on the crystal's structure and ground state.", "Learned potentials relaxed some other structures of this formula and put them higher, and DFT didn't calculate them, so one may still be lower."]}, "run_times": {"this_property": ["Our DFT code, r²SCAN single point with Bader charges (11 atoms, 9×9×9 k-mesh): 12 s on 16 vCPUs (Intel Xeon)."]}}